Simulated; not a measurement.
{"material": "P4₂/mnm RuO₂(110) on R-3m SrSn₂As₂(0001)", "family": "joints between two conductors", "design": {"substrate": "SrSn2As2", "film": "RuO2", "fit": 1}, "method": "One abrupt interface between two stoichiometric slabs in vacuum, at 0 K, with the film strained to the substrate. Indices are on the axes of each space group's standard setting. Each crystal was relaxed beforehand in r²SCAN+rVV10 in VASP. The learned potential PET-MAD ranked its faces and endings, and with D3 chose the arrangement, and but for magnetic metals and some other magnets set the film's thinning and inner displacements and each slab's far face, which DFT holds as they are. r²SCAN+rVV10 in our DFT code (PAW, 480 eV, dipole correction) relaxed up to 6 Å on each side of the interface, and the same atoms of each slab alone, for up to three pairs of endings. The values are those of the pair with the highest work of separation less the cost of its two cuts, which is the potential's less what the bare slabs gain in DFT.", "check_against_measurements": {"summary": "The works were compared with published values for 30 pairs. The 6 pairs of solid elements, whose values rest on estimated surface energies, were 0.27 J/m² off (root mean square), but the 24 of a metal on a carbide, nitride or boride, mostly measured as liquid drops and then raised by 28% (the median by which the solid metals' calculated surface energies exceed their liquids' measured surface tensions), were 1.3 J/m² too high on average, and their differences hardly beat predicting none (1.15 against 1.26 J/m²). The work functions of 41 faces, nearly all of elements, were 0.31 eV off, and 0.11 eV too low on average. Works between other compounds, and the distance, are unchecked. About a fifth of the library was added after this comparison: most of its magnets, ordered alloys and semimetals, every crystal of over 24 atoms, and those with Pr, Nd or a noble gas.", "properties": {"work of separation": {"bar": "missed, with an error in a change of 1.18 J/m², against a bar of 0.45 and 1.44 for predicting no change", "least_change_taken_as_resolved": "1.45 J/m²"}, "contact potential": {"bar": "missed, with an error in a change of 0.41 eV, against a bar of 0.30 and 0.82 for predicting no change", "least_change_taken_as_resolved": "0.45 eV"}}}, "warnings": ["Nothing tests whether the two crystals would react, or whether this interface could be grown. Other faces, endings or oxygen contents can give very different values."], "caution": "Some of these results are doubtful; see the notes after them.", "substrate": {"formula": "SrSn2As2", "space_group": "R-3m", "lattice_lengths_A": [4.23, 4.23, 26.685], "face": "(0001)", "cells_in_the_ending": 1, "outer_planes_before_relaxing": "Sn, As at 1.4 Å", "bare_work_function_eV": 3.76}, "film": {"formula": "RuO2", "space_group": "P4_2/mnm", "lattice_lengths_A": [4.469, 4.469, 3.11], "face": "(110)", "cells_in_the_ending": 1, "outer_planes_before_relaxing": "O, Ru₂O₂ at 1.2 Å, O at 2.5 Å", "note": "The lattice lengths are the unstrained crystal's, and the bare levels the strained film's.", "bare_work_function_eV": 5.51}, "fit": "5 cells of RuO₂(110) on 6 of SrSn₂As₂(0001), with [1-1-2] along [1-210], in 93.0 Å² and 180 atoms; the film is strained by −0.7% and −4.7% in the plane and +1.1% along its normal", "values": {"work_of_separation_J_per_m2": 1.12, "shortest_distance_across_A": 2.0, "contact_potential_eV": 1.74}, "standard_errors": {"contact_potential_eV": 0.21}, "definitions": {"work_of_separation_J_per_m2": "The energy to part the interface into two relaxed slabs, with the film still strained.", "shortest_distance_across_A": "The shortest distance between an atom of the substrate and one of the film.", "contact_potential_eV": "The film's work function less the substrate's, on the bare faces that join.", "standard_errors": "Rough allowances for tied endings, a field in a slab, charge in r²SCAN's bands or a semimetal's gap on the k-mesh. They aren't statistical, and leave out the method's own error."}, "search": ["the learned potential PET-MAD, with D3's dispersion, relaxed 32 placings, and has a work of separation of 1.17 J/m² for this one", "SrSn₂As₂ ends, before relaxing and in one cell of its face, in Sn, As at 1.4 Å", "RuO₂ ends, before relaxing and in one cell of its face, in O, Ru₂O₂ at 1.2 Å, O at 2.5 Å"], "other_endings": [], "bonding": "shortest distance across 2.00 Å (O–Sn, the film's atom first); contacts within 1.17 times their covalent radii and 0.7 Å of both atoms' shortest: O–Sn 6.5 per nm² at 2.00–2.29 Å, Ru–Sn 2.2 per nm² at 2.75–3.25 Å", "structure": {"cell_A": [[-8.46, 0.0, 0.0], [2.115, -10.989, 0.0], [0.0, 0.0, 43.2]], "symbols": "Sn As Sr As Sn Sn As Sr As Sn Sn As Sr As Sn Sn As Sr As Sn Sn As Sr As Sn Sn As Sr As Sn Sn As Sr As Sn Sn As Sr As Sn Sn As Sr As Sn Sn As Sr As Sn Sn As Sr As Sn Sn As Sr As Sn O Ru Ru O O O O Ru Ru O O O O Ru Ru O O O O Ru Ru O O O O Ru Ru O O O O Ru Ru O O O O Ru Ru O O O O Ru Ru O O O O Ru Ru O O O O Ru Ru O O O O Ru Ru O O O O Ru Ru O O O O Ru Ru O O O O Ru Ru O O O O Ru Ru O O O O Ru Ru O O O O Ru Ru O O O O Ru Ru O O O O Ru Ru O O O O Ru Ru O O O", "substrate_atoms": 60, "positions_from_the_learned_potential_A": [[-4.23, -4.88, 6.98], [-4.23, -7.32, 8.37], [-2.12, -6.1, 10.3], [-4.23, -4.88, 12.27], [-2.11, -3.66, 13.62], [-2.11, -6.11, 15.86], [-4.23, -4.88, 17.22], [-4.29, -7.34, 19.11], [-2.17, -6.21, 21.04], [-3.96, -4.98, 22.74], [-6.35, -1.22, 6.98], [-6.34, -3.66, 8.37], [-4.23, -2.44, 10.3], [-6.34, -1.22, 12.27], [-4.23, -0.0, 13.62], [-4.23, -2.44, 15.86], [-6.34, -1.22, 17.22], [-6.28, -3.63, 19.18], [-4.16, -2.37, 21.27], [-6.4, -1.23, 22.55], [-0.0, -4.88, 6.98], [-0.0, -7.32, 8.37], [-6.35, -6.1, 10.3], [0.0, -4.88, 12.27], [-6.34, -3.66, 13.62], [-6.34, -6.11, 15.86], [-0.0, -4.88, 17.22], [0.06, -7.3, 19.16], [-6.21, -5.97, 21.2], [0.18, -5.0, 22.69], [-2.12, -1.22, 6.98], [-2.12, -3.66, 8.37], [-0.0, -2.44, 10.3], [-2.11, -1.22, 12.27], [-0.0, -0.0, 13.62], [0.0, -2.44, 15.86], [-2.11, -1.22, 17.22], [-2.11, -3.68, 19.18], [0.07, -2.54, 21.15], [-2.0, -1.19, 22.45], [-2.12, -8.54, 6.98], [-2.12, -10.98, 8.37], [-0.0, -9.76, 10.3], [-2.11, -8.55, 12.27], [-0.0, -7.33, 13.62], [0.0, -9.77, 15.86], [-2.11, -8.55, 17.22], [-2.14, -10.98, 19.18], [0.06, -9.71, 21.21], [-2.17, -8.6, 22.09], [-6.35, -8.54, 6.98], [-6.34, -10.98, 8.37], [-4.23, -9.76, 10.3], [-6.34, -8.55, 12.27], [-4.23, -7.33, 13.62], [-4.23, -9.77, 15.86], [-6.34, -8.55, 17.22], [-0.03, -0.04, 19.16], [-4.39, -9.73, 21.18], [-6.16, -8.15, 22.77], [-4.9, -2.09, 36.22], [-7.01, -4.29, 34.89], [-3.84, -3.19, 35.09], [-5.12, -4.58, 35.05], [-6.79, -6.21, 35.04], [-4.9, -2.1, 33.77], [-7.01, -4.29, 33.02], [-4.9, -2.09, 31.83], [-5.95, -5.39, 31.78], [1.23, -6.77, 31.81], [-4.68, -4.01, 31.8], [-7.01, -4.29, 30.54], [-4.89, -2.09, 29.86], [-7.01, -4.29, 28.59], [-3.83, -3.2, 28.62], [-5.11, -4.57, 28.59], [-6.79, -6.21, 28.57], [-4.89, -2.09, 27.41], [-7.03, -4.28, 26.63], [-4.91, -2.07, 25.54], [-5.95, -5.37, 25.4], [1.26, -6.74, 25.37], [-4.71, -3.98, 25.44], [-6.97, -4.16, 24.09], [-4.9, -10.88, 36.22], [-0.67, -2.1, 34.89], [-5.96, -0.99, 35.09], [-7.23, -2.38, 35.05], [-0.44, -4.01, 35.04], [-4.9, -10.89, 33.77], [-0.66, -2.09, 33.02], [-4.9, -10.89, 31.83], [0.39, -3.19, 31.78], [-0.88, -4.57, 31.81], [-6.79, -1.82, 31.8], [-0.66, -2.1, 30.54], [-4.89, -10.88, 29.86], [-0.67, -2.09, 28.62], [-5.95, -0.99, 28.63], [-7.22, -2.37, 28.62], [-0.45, -4.02, 28.61], [-4.9, -10.88, 27.4], [-0.67, -2.08, 26.7], [-4.87, -10.89, 25.52], [0.37, -3.15, 25.43], [-0.9, -4.53, 25.36], [-6.81, -1.81, 25.5], [-0.81, -1.95, 24.01], [-2.78, -4.28, 36.22], [-4.9, -6.49, 34.89], [-1.73, -5.39, 35.09], [-3.0, -6.77, 35.05], [-4.67, -8.41, 35.04], [-2.78, -4.29, 33.77], [-4.89, -6.49, 33.02], [-2.78, -4.29, 31.83], [-3.84, -7.59, 31.78], [-5.11, -8.97, 31.81], [-2.56, -6.21, 31.8], [-4.89, -6.49, 30.54], [-2.78, -4.29, 29.86], [-4.89, -6.49, 28.58], [-1.72, -5.4, 28.59], [-2.99, -6.77, 28.59], [-4.67, -8.41, 28.58], [-2.76, -4.29, 27.35], [-4.86, -6.49, 26.62], [-2.81, -4.28, 25.42], [-3.79, -7.59, 25.38], [-5.05, -8.97, 25.42], [-2.54, -6.2, 25.29], [-4.89, -6.59, 23.97], [-0.67, -6.48, 36.22], [-2.78, -8.69, 34.89], [0.39, -7.59, 35.09], [-0.89, -8.97, 35.05], [-2.56, -10.61, 35.04], [-0.67, -6.49, 33.77], [-2.78, -8.68, 33.02], [-0.67, -6.49, 31.83], [-1.72, -9.79, 31.78], [-5.11, -0.17, 31.81], [-0.45, -8.41, 31.8], [-2.78, -8.69, 30.54], [-0.66, -6.49, 29.86], [-2.77, -8.69, 28.58], [0.4, -7.59, 28.59], [-0.88, -8.96, 28.62], [-2.56, -10.61, 28.61], [-0.68, -6.51, 27.33], [-2.7, -8.67, 26.62], [-0.64, -6.46, 25.4], [-1.66, -9.79, 25.38], [-5.08, -0.16, 25.44], [-0.41, -8.39, 25.24], [-2.74, -8.75, 24.0], [1.45, -8.68, 36.22], [-0.67, -10.89, 34.89], [-5.96, -9.79, 35.09], [-0.89, -0.18, 35.05], [-2.56, -1.81, 35.04], [1.45, -8.69, 33.77], [-0.66, -10.88, 33.02], [1.45, -8.69, 31.83], [-1.72, -1.0, 31.78], [-3.0, -2.37, 31.81], [1.67, -10.61, 31.8], [-0.66, -10.89, 30.54], [1.45, -8.69, 29.86], [-0.66, -10.88, 28.61], [-5.96, -9.78, 28.61], [-0.88, -0.17, 28.63], [-2.56, -1.81, 28.62], [1.43, -8.7, 27.34], [-0.64, -10.84, 26.69], [1.5, -8.67, 25.38], [-1.72, -0.98, 25.48], [-3.01, -2.36, 25.42], [1.7, -10.61, 25.37], [-2.76, -0.08, 24.04]], "relaxed_positions_A": [[-4.23, -4.88, 6.98], [-4.23, -7.32, 8.37], [-2.12, -6.1, 10.3], [-4.23, -4.88, 12.27], [-2.11, -3.66, 13.62], [-2.11, -6.11, 15.86], [-4.23, -4.88, 17.22], [-4.28, -7.34, 19.12], [-2.17, -6.24, 21.04], [-3.94, -5.01, 22.77], [-6.35, -1.22, 6.98], [-6.34, -3.66, 8.37], [-4.23, -2.44, 10.3], [-6.34, -1.22, 12.27], [-4.23, 0.0, 13.62], [-4.23, -2.44, 15.86], [-6.34, -1.22, 17.22], [-6.28, -3.64, 19.2], [-4.18, -2.37, 21.3], [-6.42, -1.24, 22.6], [-0.0, -4.88, 6.98], [-0.0, -7.32, 8.37], [-6.35, -6.1, 10.3], [0.0, -4.88, 12.27], [-6.34, -3.66, 13.62], [-6.34, -6.11, 15.86], [0.0, -4.88, 17.22], [0.05, -7.3, 19.18], [-6.2, -5.96, 21.2], [0.18, -4.99, 22.73], [-2.12, -1.22, 6.98], [-2.12, -3.66, 8.37], [-0.0, -2.44, 10.3], [-2.11, -1.22, 12.27], [0.0, 0.0, 13.62], [0.0, -2.44, 15.86], [-2.11, -1.22, 17.22], [-2.12, -3.7, 19.22], [0.07, -2.56, 21.15], [-2.01, -1.17, 22.44], [-2.12, -8.54, 6.98], [-2.12, -10.98, 8.37], [-0.0, -9.76, 10.3], [-2.11, -8.55, 12.27], [0.0, -7.33, 13.62], [0.0, -9.77, 15.86], [-2.11, -8.55, 17.22], [-2.14, -10.98, 19.21], [0.06, -9.7, 21.17], [-2.17, -8.62, 22.12], [-6.35, -8.54, 6.98], [-6.34, -10.98, 8.37], [-4.23, -9.76, 10.3], [-6.34, -8.55, 12.27], [-4.23, -7.33, 13.62], [-4.23, -9.77, 15.86], [-6.34, -8.55, 17.22], [-0.03, -0.04, 19.18], [-4.42, -9.72, 21.23], [-6.14, -8.1, 22.8], [-4.89, -2.08, 36.22], [-7.01, -4.29, 34.89], [-3.84, -3.19, 35.09], [-5.12, -4.57, 35.04], [-6.78, -6.21, 35.04], [-4.9, -2.09, 33.77], [-7.0, -4.29, 33.02], [-4.89, -2.09, 31.83], [-5.95, -5.39, 31.78], [1.24, -6.76, 31.81], [-4.67, -4.01, 31.8], [-7.01, -4.29, 30.54], [-4.89, -2.09, 29.86], [-7.01, -4.29, 28.59], [-3.83, -3.2, 28.61], [-5.1, -4.57, 28.58], [-6.79, -6.22, 28.57], [-4.87, -2.08, 27.41], [-7.02, -4.29, 26.63], [-4.89, -2.06, 25.54], [-5.94, -5.38, 25.4], [1.26, -6.73, 25.37], [-4.71, -3.97, 25.44], [-6.96, -4.16, 24.1], [-4.89, -10.88, 36.22], [-0.66, -2.09, 34.89], [-5.95, -0.99, 35.09], [-7.23, -2.38, 35.04], [-0.44, -4.01, 35.04], [-4.9, -10.89, 33.77], [-0.66, -2.09, 33.02], [-4.89, -10.88, 31.83], [0.4, -3.19, 31.78], [-0.88, -4.57, 31.81], [-6.79, -1.81, 31.8], [-0.66, -2.09, 30.54], [-4.89, -10.88, 29.86], [-0.66, -2.09, 28.62], [-5.95, -0.99, 28.63], [-7.22, -2.37, 28.61], [-0.45, -4.02, 28.59], [-4.9, -10.88, 27.39], [-0.67, -2.07, 26.7], [-4.87, -10.88, 25.51], [0.37, -3.15, 25.45], [-0.89, -4.52, 25.36], [-6.79, -1.82, 25.51], [-0.84, -1.97, 24.01], [-2.78, -4.28, 36.22], [-4.89, -6.49, 34.89], [-1.72, -5.39, 35.09], [-3.0, -6.77, 35.04], [-4.67, -8.4, 35.04], [-2.78, -4.29, 33.77], [-4.89, -6.48, 33.02], [-2.78, -4.29, 31.83], [-3.83, -7.59, 31.78], [-5.11, -8.96, 31.81], [-2.56, -6.21, 31.8], [-4.89, -6.49, 30.54], [-2.77, -4.29, 29.86], [-4.89, -6.49, 28.58], [-1.72, -5.39, 28.59], [-2.99, -6.76, 28.59], [-4.67, -8.41, 28.57], [-2.77, -4.29, 27.34], [-4.86, -6.49, 26.63], [-2.8, -4.28, 25.39], [-3.78, -7.59, 25.39], [-5.05, -8.96, 25.41], [-2.54, -6.21, 25.28], [-4.88, -6.6, 23.97], [-0.66, -6.48, 36.22], [-2.78, -8.69, 34.89], [0.39, -7.58, 35.09], [-0.89, -8.97, 35.04], [-2.55, -10.6, 35.04], [-0.67, -6.49, 33.77], [-2.77, -8.68, 33.02], [-0.66, -6.49, 31.83], [-1.72, -9.78, 31.78], [-5.11, -0.17, 31.81], [-0.44, -8.41, 31.8], [-2.78, -8.69, 30.54], [-0.66, -6.49, 29.86], [-2.77, -8.69, 28.58], [0.4, -7.59, 28.59], [-0.87, -8.96, 28.62], [-2.56, -10.61, 28.6], [-0.67, -6.5, 27.33], [-2.7, -8.66, 26.63], [-0.64, -6.46, 25.4], [-1.64, -9.79, 25.41], [-5.08, -0.13, 25.45], [-0.4, -8.38, 25.25], [-2.7, -8.72, 24.04], [1.45, -8.68, 36.22], [-0.66, -10.88, 34.89], [-5.95, -9.78, 35.09], [-0.89, -0.18, 35.04], [-2.55, -1.81, 35.04], [1.45, -8.69, 33.77], [-0.66, -10.88, 33.02], [1.45, -8.68, 31.83], [-1.72, -0.99, 31.78], [-2.99, -2.37, 31.81], [1.67, -10.61, 31.8], [-0.66, -10.88, 30.54], [1.46, -8.68, 29.86], [-0.66, -10.88, 28.62], [-5.96, -9.77, 28.6], [-0.88, -0.17, 28.62], [-2.56, -1.82, 28.61], [1.44, -8.7, 27.33], [-0.63, -10.85, 26.7], [1.5, -8.67, 25.36], [-1.71, -0.98, 25.47], [-3.0, -2.36, 25.4], [1.7, -10.61, 25.32], [-2.75, -0.08, 24.04]], "largest_force_eV_per_A": 0.059}, "notes_on_the_results": {"warnings": ["SrSn₂As₂ has few states at its Fermi level, which its faces, strain or doping can therefore move, and it's calculated without spin–orbit coupling. On this k-mesh its slab shows a gap of 0.43 eV, within which that level is unsure, and the standard errors allow half of it."]}, "run_times": ["structure search with the learned potential PET-MAD and D3 (180 atoms): 316 s on 16 vCPUs (AMD EPYC).", "r²SCAN+rVV10 relaxation of a slab in our DFT code, 3 runs (60 to 180 atoms): 42 to 384 s each on 16 vCPUs (AMD EPYC).", "r²SCAN+rVV10 single point of a slab in our DFT code (180 atoms): 737 s on 60 vCPUs (AMD EPYC).", "r²SCAN+rVV10 single point of a slab in our DFT code, 2 runs (60 to 120 atoms): 101 to 169 s each on 16 vCPUs (AMD EPYC)."]}